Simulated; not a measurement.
{"formula": "CdSnAsP", "space_group": "I2_12_12_1", "property": "point defect", "of": {"defect": "Sn on Cd's site"}, "method": {"name": "HSE06 supercell at one k-point, with the atoms held where r²SCAN+rVV10 left them after a search in PBEsol, and corrected for its size", "program": "VASP 6.6.1, with our DFT code for the band gap and the permittivities, and pydefect 0.10.1 for the correction", "known_error": "This sort of defect wasn't checked systematically, but donors' levels deeper than 0.1 eV were 0.3 eV from measured ones on average, and anion vacancies' 0.5 eV."}, "notes": ["Charges from +2 to 0 were calculated, in a supercell of 48 atoms whose images lie 11.2 Å apart. There, at one mean-value k-point, away from Γ, VASP relaxed nine defect structures with PBEsol, and then, with r²SCAN+rVV10, the best at each charge that the defect held. A relaxation stops, often at its first step in the second functional, once it is predicted to gain under 4 meV more in the first or 8 meV in the second, and that gain is counted. One that runs out of steps may have up to 50 meV left. The size correction (after Kumagai and Oba) uses a static permittivity of 13.5 to 14.3 by axis, from our DFT code's perturbation theory with r²SCAN. That functional gives this crystal a direct gap of only 0.42 eV, so the permittivity is a rough one, from a coarse k-mesh that avoids the points of high symmetry.", "A shallow level's depth isn't the hybrid's own, since the model takes its mass and permittivity from the study in r²SCAN."], "caution": "Some of these results are doubtful; see the notes after them.", "structure": {"cell": {"a": 5.967, "b": 6.04, "c": 11.78}, "sites": [["Cd", "4c", 0, 0.25, 0.1157], ["Sn", "4c", 0, 0.25, 0.6237], ["As", "4a", 0.2479, 0, 0.25], ["P", "4b", 0.25, 0.5122, 0]], "relaxed_in": "r²SCAN+rVV10", "starting_structure": "a calculated one, made by putting other elements into a structure from the Materials Project or the Crystallography Open Database and relaxing it with the learned potential PET-OMat"}, "values": {"host_band_gap_eV": 0.75, "stable_charges": [2, 1, 0], "further_charges_may_be_stable": true, "transition_levels": [{"charges": "+2/+1", "above_valence_band_eV": 0.73, "below_conduction_band_eV": 0.02, "kind": "shallow donor"}, {"charges": "+1/0", "above_valence_band_eV": 0.75, "below_conduction_band_eV": 0.0, "kind": "shallow donor"}]}, "ground_state": {"method": "r²SCAN+rVV10", "program": "our DFT code", "energy_above_hull_meV_per_atom": 4, "magnetic_order": "none"}, "notes_on_the_results": {"notes": ["VASP then ran HSE06 on three of the defect's structures and on the perfect cell, with the atoms held. Those are the states that were stable in r²SCAN or might become so, and the hybrid hasn't tested any other charge. The valence-band top is the perfect cell's highest level, moved by r²SCAN's step from its k-point to the true top, and the gap of 0.7 eV is HSE06's by our DFT code. These values leave out spin–orbit coupling, which narrows the ground state's gap by 0.04 eV.", "As the Fermi level rises through the gap, the defect's charge goes from +2 to +1, then 0. (+2/+1) is shallow: no deeper state of its electron was found, and a hydrogen-like model with a calculated band mass of 0.068 free-electron masses binds it by roughly 0.019 eV. (+1/0) is shallow: no deeper state of its electron was found, and a hydrogen-like model with a calculated band mass of 0.068 free-electron masses binds it by under 0.01 eV. No negative state was found to be stable in the gap.", "Counting from the valence-band top, the study from r²SCAN+rVV10's energies, in the same gap, has (+2/+1) shallow, about 0.019 eV from the conduction-band bottom by a hydrogen-like model; (+1/0) shallow, under 0.01 eV from the conduction-band bottom by a hydrogen-like model.", "At a charge of +2, it has 2 P at 2.57 Å and 2 As at 2.63 Å, where Cd had 2 P at 2.57 Å and 2 As at 2.64 Å.", "No run was made at a negative charge, since the search stops where PBEsol shows no level of the defect's own for more electrons, so such a state isn't ruled out.", "Places off the site weren't searched at a charge of +2, and so small an ion may lie lower at one. Only the nearest neighbours are listed, so longer bonds may be left out.", "Another form of this crystal is 2 meV per atom lower, so this one may be unstable to a distortion that this supercell can't hold.", "The remaining notes are on the crystal's structure and ground state.", "In r²SCAN+rVV10, a gap as narrow as this crystal's is often half the real one, or less."]}, "run_times": {"this_property": ["Our DFT code, r²SCAN single point, 2 runs (8 atoms): 11 s (48 k-points) and 15 s (200 k-points) on 4 vCPUs (AMD EPYC).", "Our DFT code, r²SCAN single point with band energies (8 atoms, 135 k-points, bands at 115 k-points): 12 s on 16 vCPUs (AMD EPYC).", "Our DFT code, r²SCAN single point with band energies, 2 runs (8 atoms, bands at 4 k-points): 9 s (5×5×5 k-mesh) and 16 s (135 k-points) on 4 vCPUs (AMD EPYC).", "Our DFT code, HSE06 single point (8 atoms, 75 k-points): 52 s on 16 vCPUs (AMD EPYC).", "Our DFT code, r²SCAN DFPT permittivity and Born charges with their ground state (8 atoms, 48 k-points): 4.8 min on 4 vCPUs (AMD EPYC).", "Our DFT code, r²SCAN DFPT Γ-point phonons with their ground state (8 atoms, 48 k-points): 12 min on 16 vCPUs (AMD EPYC).", "pydefect, finite-size charge corrections, 10 runs: 2 s each on 4 vCPUs (AMD EPYC), summing to 20 s.", "Its runs, timed or not, include those on the perfect crystal, and the semilocal search for the defect's structures."]}}